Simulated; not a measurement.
{"formula": "MgHg3Te4", "space_group": "I-42m", "property": "lattice thermal conductivity", "of": {"temperature_K": 300}, "method": {"name": "the phonons' Boltzmann equation with three-phonon, four-phonon and isotope scattering, and wave-like tunnelling between branches, on forces from r²SCAN+rVV10", "program": "The DFT code, phono3py 4.13 and FourPhonon 1.3, with our own scripts for the force constants", "known_error": "In our tests near 300 K, some in PBEsol, crystals that were too anharmonic for this method or had imaginary modes came out at 0.3 to 4 times the measured value."}, "notes": ["Mg and Hg are ordered here on sites with like surroundings, over which a real sample may mix them at random. The conductivity is the ordered model's. Scattering by disorder is left out, so the disordered alloy's may be several times lower, above all where it mixes unlike masses.", "An element's sites are numbered in the order in which the structure lists them.", "Wavevectors q are in the reciprocal axes of the conventional cell.", "The values leave out spin–orbit coupling.", "The remaining notes are on the crystal's structure and ground state.", "The ground state's two gaps alone don't show whether spin–orbit coupling has inverted the bands.", "With spin–orbit coupling a gap in r²SCAN+rVV10 is usually too narrow, unless the bands are inverted, so it needn't be nearer the real one than the gap without."], "caution": "Some of these results are doubtful; see the notes after them.", "structure": {"cell": {"a": 6.502, "c": 13.008}, "sites": [["Mg", "2a", 0, 0, 0], ["Hg", "2b", 0, 0, 0.5], ["Hg", "4d", 0, 0.5, 0.25], ["Te", "8i", 0.2471, 0.2471, 0.1236]], "relaxed_in": "r²SCAN+rVV10", "starting_structure": "a calculated one from the Alexandria database"}, "values": {"conductivity_W_per_m_K": null}, "ground_state": {"method": "r²SCAN+rVV10", "program": "dft", "energy_above_hull_meV_per_atom": 13, "magnetic_order": "none"}, "notes_on_the_results": {"notes": ["The conductivity isn't settled, since at 300 K the calculated widths of its phonons are on average 9.0% of their frequencies, and we trust this perturbation theory only up to 8%. Without four-phonon scattering, whose calculated rates are unsure once they are so high, the mean width would be 5.8%. The fitted force constants give no imaginary phonon.", "The solution itself came to 0.47 W/(m K), as a mean over directions. That and the figures below may be far off, and count as no values. In our tests, crystals that were too anharmonic mostly came out at 0.4 to 0.9 times their measured conductivities, but CuI at 4 times. The force constants were fitted to the forces in 140 randomly displaced supercells, with Born charges found by perturbation theory with r²SCAN.", "By direction, the solution came to 0.48 W/(m K) in the plane of a and b, and 0.45 along c.", "The heat capacity is 1.17 MJ/(m³ K). In displacements as large as classical thermal motion's, the cubic forces are 27% of the harmonic ones. The strongest bonds set that figure, which says little of a loosely held atom. Over all the modes, most of which carry little heat, the phonons' widths are on average 9.0% of their frequencies, and would be 5.8% without four-phonon scattering. Four-phonon collisions make 42% of the scattering of those that carry the heat.", "Half of the heat is carried by phonons below 12 cm⁻¹, and nine tenths below 60, in a spectrum that reaches 258 and whose widest gap runs from 142 to 245. Half is carried by free paths of over 30 nm, in modes that hold 0.26% of the heat capacity. Half is carried by phonons that are faster than 1.4 km/s, and half by those that live longer than 27 ps. These medians follow whichever modes still carry the heat, so more scattering can raise them.", "By frequency, in steps of 10 cm⁻¹ from zero, the shares of the heat are 40, 25, 7, 4, 6, 9 and 5%, with 4% above 70. By branch, counted from the lowest at each wavevector, the first 6 carry 33, 29, 3, 2, 2 and 5%, and the other 18 together 26%.", "These are the 8 modes with the largest shares of the heat on this mesh of 1,210 wavevectors, each with its number of equivalent wavevectors, its frequency, speed and lifetime, and their joint share: branch 2 at q = (1/11, 0, 0), ×4, 7 cm⁻¹, 1.4 km/s, 200 ps, 9.4%; branch 1 at q = (1/11, 0, 0), ×4, 6 cm⁻¹, 1.4 km/s, 190 ps, 8.1%; branch 1 at q = (1/11, 0, 1/5), ×8, 7 cm⁻¹, 0.98 km/s, 120 ps, 5.2%; branch 1 at q = (0, 0, 1/5), ×2, 8 cm⁻¹, 1.4 km/s, 160 ps, 4.5%; branch 2 at q = (0, 0, 1/5), ×2, 8 cm⁻¹, 1.4 km/s, 160 ps, 4.5%; branch 2 at q = (1/11, 0, 1/5), ×8, 12 cm⁻¹, 1.5 km/s, 39 ps, 3.7%; branch 2 at q = (1/11, 1/11, 1/5), ×8, 10 cm⁻¹, 1.1 km/s, 83 ps, 3.5%; branch 1 at q = (1/11, 1/11, 1/5), ×8, 9 cm⁻¹, 0.98 km/s, 90 ps, 3.3%. The modes nearest Γ also stand for the longer waves that the mesh misses, so their shares, and those of the lowest frequencies, depend on the mesh. The four-phonon rates are sampled at random, so the lifetime and share of a mode that is scattered mostly that way can be far off.", "It would be 93% higher without four-phonon scattering, the same with one isotope of each element, and the same by relaxation times, which treat every collision as resisting the flow. The rise without four-phonon scattering is more than those collisions' share suggests, partly since it rests on modes with little other scattering, which are sampled coarsely. Tunnelling between modes gives 21% of it, or 0.10 W/(m K), which is left out of the shares of the heat above. Our own correction for the longest sound waves, which phono3py's mesh samples poorly, gives 14% of the conductivity. In grains of 100 nm, whose walls scatter every phonon, it is 0.34 W/(m K), or 72% as much. Of the heat in those grains, tunnelling aside, half is carried below 21 cm⁻¹ and nine tenths below 64, and the lowest three branches carry 49%. With the bulk crystal's tunnelling, the conductivity within such a grain is 0.36 W/(m K) along a, 0.36 along b and 0.30 along c. Tunnelling isn't calculated again for the mean values without four-phonon scattering, with one isotope of each element and in grains, but is held at 0.10 W/(m K).", "By the fitted force constants, the lowest optical mode at Γ is 16 cm⁻¹, moving the atoms mostly perpendicular to c, with 74% of its kinetic energy on Hg (39% on Hg1 and 35% on Hg2) and 25% on Te; and the lowest mode of the waves that double the cell, at the zone-boundary point q = (0, 0, 1), is 10 cm⁻¹, with 78% of its kinetic energy on Hg (78% on Hg2) and 22% on Te. Under 40 cm⁻¹ the fit can be off by tens of cm⁻¹, and can hide a weak instability.", "At 300 K its phonons are strongly damped. Heat then also shifts their frequencies, which is left out, and can change the value by a third or more.", "A separate calculation of its harmonic spectrum, by frozen waves, found no imaginary mode at its own wavevectors.", "The remaining notes are on the crystal's structure and ground state.", "In r²SCAN+rVV10, a gap as narrow as this crystal's is often half the real one, or less."]}, "run_times": {"this_property": ["Drawing of randomly displaced supercells: 1 s on 4 vCPUs (AMD EPYC).", "r²SCAN+rVV10 single point, 144 runs: from 12 s (32 atoms, 12 k-points) to 52 s (40 atoms, 60 k-points) on 16 vCPUs (AMD EPYC), summing to 60 min.", "r²SCAN DFPT permittivity and Born charges with their ground state (8 atoms, 147 k-points, further k-points of its own for the field's response): 70 s on 16 vCPUs (AMD EPYC).", "phono3py and FourPhonon, phonon Boltzmann transport with three-phonon scattering and randomly sampled four-phonon processes, after a fit of force constants to given forces (8 atoms, 1,210 three-phonon q-points): 3.8 min on 16 vCPUs (AMD EPYC).", "Together these used 17 vCPU-hours."]}}